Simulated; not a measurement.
{"material": "amorphous Ti₀.₆Sc₀.₄O₁.₈ on monolayer WS₂", "family": "amorphous insulators on monolayer channels", "design": {"channel": "WS2", "host": "Ti", "guest": "Sc", "share": 0.4, "nitrogen": 0}, "what": "one periodic stack of amorphous Ti₀.₆Sc₀.₄O₁.₈ and monolayer WS₂, with two interfaces", "formula": "Sc16Ti24W12H8O76S24", "method": "A stack is periodic, with one perfect trigonal prismatic sheet of 12 formula units between the two faces of a film of the insulator. The film was melted and quenched alone by the learned potential PET-MAD, with every mass set to 25 u, and four hydrogens on each face, which extra anions balance (two H₂O in an oxide). Restraints kept it within 21 Å, the anions apart, and each hydrogen on an anion near its face. That potential, with D3's dispersion, laid the sheet on the film and set the stack's height. Then r²SCAN+rVV10 relaxed its atoms for up to about eight steps at Γ, and r²SCAN at one other k-point lined up the sheet and the film's middle by the potentials at their atoms. The insulator's edges are medians over 6 cells of the glass alone, which PET-MAD quenched and r²SCAN relaxed. They are from PBE0 with 1/ε∞ of exact exchange, in one snapshot of PET-MAD's zero-point and 300 K vibrations. The sheet is cut from the 2H crystal, as r²SCAN+rVV10 relaxes that. Its edges are the free sheet's in HSE06, each moved as spin–orbit coupling moves r²SCAN's. The code is our DFT code, but for the crystal, the spin–orbit shifts and the glass's ε∞, which are VASP's.", "check_against_measurements": {"summary": "This method failed its check, against 20 barriers for holes by photoemission on MoS₂ and WS₂ of one or more layers. A change of insulator was 1.31 eV off (root mean square), where 0.5 was allowed and predicting no change gives 1.28. The values were 1.0 eV off, and the worst, one each of TiO₂ and ZnO, 2.5 eV. Three changes of channel on silica were 0.95 eV off, against 0.57. Six conduction edges by internal photoemission were from 0.4 eV too low to 1.4 eV too high. These figures are from before hydrogen was tethered to the anions in the melt. The channel's gap, which the barrier for electrons subtracts, is unchecked, as are the density, the permittivity and the bonds.", "properties": {}}, "caveats": ["The barriers rest on the dipoles of the film's faces, which the potential and the assumed amount of hydrogen set, and the standard errors leave that out. The potential feels no long-range field, and nothing keeps a film unpolarised. So a stack's barriers are for the film's middle, between faces whose own can differ by 2 eV. An insulator that is grown on a sheet may meet it quite differently, and its screening of the sheet's gap isn't included.", "A stack has a gap if r²SCAN gives it over 0.3 eV at its one k-point. The others are averaged in, and the mean is unsound if they are the majority.", "By our own rule, a cell is partly crystallised if its cations' strongest Bragg peak is over half a perfect crystal's. Glassy ones have 0.15 to 0.4 of it, and some lie between.", "The hybrid's gaps of these glasses can miss those of real films by about 2 eV either way. Silica's is 9.9 eV against a measured 8.9 (Afanas'ev and Stesmans, 2000).", "The quick quench leaves defects in some films, such as molecules of water, or silicon with under four anions."], "this_stack": {"electron_barrier_ev": 0.55, "hole_barrier_ev": 2.308, "r2scan_gap_at_one_k_point_ev": 2.095}, "mean_of_all_stacks": {"electron_barrier_ev": 0.622, "hole_barrier_ev": 2.236, "percent_with_a_gap": 100.0}, "partly_crystallised": false, "strongest_bragg_peak_of_the_cations": 0.218, "closest_pair_across_without_hydrogen": {"atoms": "S–O", "angstrom": 3.04}, "hydrogens_on_no_anion": 0, "oxygens_with_two_or_more_hydrogens": 0, "quench_ps": 14.1, "structure_from_learned_potential": {"lattice_angstrom": [[10.97, 0.0, 0.0], [-5.485, 9.5, 0.0], [0.0, 0.0, 25.043]], "sites_fractional": [["W", 0.1756, 0.6624, 0.0671], ["S", 0.8428, 0.3294, 0.0047], ["S", 0.8429, 0.3296, 0.1296], ["W", 0.3424, 0.9957, 0.0669], ["S", 0.0093, 0.6623, 0.0047], ["S", 0.0094, 0.6625, 0.1294], ["W", 0.1753, 0.163, 0.0671], ["S", 0.8425, 0.8298, 0.0046], ["S", 0.8422, 0.8296, 0.1295], ["W", 0.3426, 0.4956, 0.067], ["S", 0.009, 0.1627, 0.0049], ["S", 0.0094, 0.1632, 0.1297], ["W", 0.5093, 0.8295, 0.0669], ["S", 0.1755, 0.4954, 0.0049], ["S", 0.1757, 0.4956, 0.1294], ["W", 0.5091, 0.3298, 0.067], ["S", 0.1751, 0.9953, 0.0055], ["S", 0.175, 0.9963, 0.1289], ["W", 0.6758, 0.6628, 0.0669], ["S", 0.3423, 0.3289, 0.0049], ["S", 0.342, 0.3294, 0.1294], ["W", 0.8423, 0.9961, 0.0672], ["S", 0.5086, 0.6621, 0.0046], ["S", 0.5086, 0.6626, 0.1292], ["W", 0.6762, 0.1628, 0.0669], ["S", 0.3421, 0.8291, 0.0045], ["S", 0.3423, 0.829, 0.1293], ["W", 0.8421, 0.4958, 0.0671], ["S", 0.5085, 0.1624, 0.0047], ["S", 0.5099, 0.1637, 0.1288], ["W", 0.0079, 0.8283, 0.0671], ["S", 0.6757, 0.4961, 0.0045], ["S", 0.6756, 0.4964, 0.1294], ["W", 0.0086, 0.3286, 0.0673], ["S", 0.676, 0.9962, 0.0046], ["S", 0.6755, 0.9965, 0.1294], ["Sc", 0.9489, 0.1939, 0.7524], ["O", 0.9075, 0.8137, 0.7145], ["O", 0.2363, 0.6295, 0.874], ["Ti", 0.1745, 0.8571, 0.5822], ["Ti", 0.1033, 0.9867, 0.7163], ["O", 0.8248, 0.4672, 0.3365], ["O", 0.5537, 0.2532, 0.3981], ["O", 0.9822, 0.2499, 0.3644], ["O", 0.676, 0.8937, 0.5451], ["O", 0.8012, 0.0275, 0.6437], ["O", 0.5087, 0.9698, 0.3619], ["Ti", 0.0869, 0.3935, 0.4086], ["O", 0.4178, 0.6967, 0.3634], ["O", 0.3236, 0.0641, 0.5978], ["O", 0.6118, 0.4581, 0.7277], ["Sc", 0.9428, 0.5685, 0.4088], ["O", 0.0071, 0.3442, 0.6912], ["O", 0.3944, 0.5253, 0.8293], ["O", 0.3037, 0.0498, 0.7085], ["O", 0.256, 0.7611, 0.2798], ["Ti", 0.6279, 0.3987, 0.3482], ["Ti", 0.3175, 0.2387, 0.5828], ["O", 0.7199, 0.5222, 0.4165], ["O", 0.2117, 0.5404, 0.6419], ["Ti", 0.1243, 0.8725, 0.4466], ["Ti", 0.6904, 0.0544, 0.5018], ["O", 0.8055, 0.7572, 0.4952], ["O", 0.3787, 0.244, 0.797], ["O", 0.3255, 0.0436, 0.4529], ["O", 0.2147, 0.6583, 0.7581], ["O", 0.3896, 0.6411, 0.5433], ["Sc", 0.4812, 0.8245, 0.5877], ["O", 0.5132, 0.9388, 0.4736], ["Sc", 0.9398, 0.0604, 0.3989], ["O", 0.096, 0.1507, 0.7141], ["Sc", 0.731, 0.1703, 0.6278], ["O", 0.3136, 0.8355, 0.546], ["Ti", 0.2858, 0.0677, 0.8206], ["Ti", 0.4118, 0.5328, 0.4952], ["O", 0.547, 0.7752, 0.6561], ["Sc", 0.4473, 0.4339, 0.7712], ["Ti", 0.7649, 0.7155, 0.4264], ["Sc", 0.3547, 0.7804, 0.8107], ["O", 0.9757, 0.5855, 0.685], ["Ti", 0.4137, 0.0499, 0.3862], ["O", 0.2433, 0.4053, 0.3566], ["O", 0.4998, 0.8096, 0.7559], ["O", 0.9867, 0.0535, 0.5381], ["O", 0.567, 0.0407, 0.5811], ["O", 0.9505, 0.7596, 0.4064], ["Sc", 0.4366, 0.0537, 0.5232], ["O", 0.8416, 0.3139, 0.7744], ["O", 0.0913, 0.0238, 0.4281], ["Sc", 0.1986, 0.6271, 0.5144], ["O", 0.5584, 0.3064, 0.2861], ["O", 0.4119, 0.3639, 0.6341], ["O", 0.3633, 0.956, 0.8262], ["Ti", 0.4217, 0.0385, 0.6628], ["O", 0.548, 0.6603, 0.4415], ["O", 0.3467, 0.4847, 0.7181], ["O", 0.6561, 0.2173, 0.4987], ["O", 0.5484, 0.5156, 0.3404], ["O", 0.0603, 0.6566, 0.5828], ["O", 0.7405, 0.5544, 0.6253], ["O", 0.1477, 0.2223, 0.6051], ["Ti", 0.1151, 0.2659, 0.2999], ["O", 0.3194, 0.0983, 0.3391], ["Ti", 0.9129, 0.7194, 0.6604], ["O", 0.2599, 0.5278, 0.4548], ["O", 0.3407, 0.0196, 0.2346], ["O", 0.0937, 0.6905, 0.4667], ["O", 0.4205, 0.2339, 0.5205], ["O", 0.8466, 0.7944, 0.5995], ["O", 0.7917, 0.0045, 0.7555], ["Ti", 0.421, 0.5273, 0.3806], ["O", 0.7865, 0.501, 0.5174], ["Ti", 0.0606, 0.2447, 0.5351], ["O", 0.2571, 0.2436, 0.2621], ["O", 0.7709, 0.0499, 0.4418], ["O", 0.0711, 0.4296, 0.5492], ["Ti", 0.5931, 0.409, 0.6605], ["O", 0.7628, 0.8549, 0.3871], ["Sc", 0.5824, 0.8665, 0.4077], ["O", 0.0916, 0.37, 0.7977], ["Ti", 0.6488, 0.9232, 0.7092], ["O", 0.0495, 0.3245, 0.2548], ["O", 0.2397, 0.1023, 0.8881], ["O", 0.0034, 0.0612, 0.3198], ["Sc", 0.8628, 0.3683, 0.5247], ["O", 0.0767, 0.2433, 0.4591], ["O", 0.1148, 0.9637, 0.7859], ["Sc", 0.3572, 0.6732, 0.6975], ["O", 0.5983, 0.0547, 0.6938], ["O", 0.9476, 0.4067, 0.4482], ["Ti", 0.0305, 0.5079, 0.627], ["O", 0.3488, 0.8511, 0.6498], ["Ti", 0.2678, 0.7281, 0.3481], ["O", 0.1822, 0.3152, 0.8992], ["O", 0.5794, 0.2412, 0.6481], ["O", 0.565, 0.5205, 0.5301], ["O", 0.4145, 0.3917, 0.436], ["O", 0.1081, 0.5622, 0.3684], ["Sc", 0.5956, 0.3692, 0.4737], ["O", 0.852, 0.1793, 0.5486], ["Sc", 0.1958, 0.3503, 0.6703], ["O", 0.091, 0.8751, 0.6475], ["Ti", 0.8378, 0.954, 0.5829], ["O", 0.8514, 0.374, 0.608], ["Sc", 0.2578, 0.2014, 0.4598], ["O", 0.239, 0.8539, 0.3873], ["Ti", 0.7464, 0.6244, 0.5501], ["Sc", 0.022, 0.4887, 0.7476], ["Ti", 0.37, 0.1759, 0.2741], ["O", 0.123, 0.9082, 0.5233], ["Ti", 0.2199, 0.4502, 0.8516], ["O", 0.2707, 0.3355, 0.5257], ["H", 0.8581, 0.4312, 0.3084], ["H", 0.0324, 0.9954, 0.3092], ["H", 0.3782, 0.0269, 0.1993], ["H", 0.2872, 0.8516, 0.2616], ["H", 0.7449, 0.2817, 0.7656], ["H", 0.2155, 0.6488, 0.9094], ["H", 0.2067, 0.2397, 0.8985], ["H", 0.2038, 0.0328, 0.9162]]}, "structure_after_r2scan": {"lattice_angstrom": [[10.97, 0.0, 0.0], [-5.485, 9.5, 0.0], [0.0, 0.0, 25.043]], "sites_fractional": [["W", 0.1861, 0.6548, 0.0701], ["S", 0.8535, 0.3217, 0.0069], ["S", 0.853, 0.3214, 0.1325], ["W", 0.3528, 0.9881, 0.0696], ["S", 0.0196, 0.6544, 0.0071], ["S", 0.019, 0.6544, 0.1326], ["W", 0.1859, 0.1554, 0.0695], ["S", 0.8524, 0.8214, 0.007], ["S", 0.8524, 0.8212, 0.1324], ["W", 0.3527, 0.4882, 0.0696], ["S", 0.0191, 0.1548, 0.007], ["S", 0.0199, 0.1552, 0.1326], ["W", 0.5196, 0.8215, 0.0696], ["S", 0.1861, 0.4888, 0.0073], ["S", 0.1862, 0.488, 0.1327], ["W", 0.5193, 0.322, 0.0694], ["S", 0.1853, 0.9871, 0.0076], ["S", 0.1847, 0.9879, 0.1317], ["W", 0.6859, 0.6548, 0.0696], ["S", 0.353, 0.3219, 0.0069], ["S", 0.3527, 0.3215, 0.1323], ["W", 0.8532, 0.9884, 0.0697], ["S", 0.5192, 0.6547, 0.0069], ["S", 0.5193, 0.6548, 0.1323], ["W", 0.6871, 0.1551, 0.0693], ["S", 0.3526, 0.8212, 0.007], ["S", 0.3532, 0.8217, 0.1324], ["W", 0.8527, 0.4877, 0.0697], ["S", 0.5195, 0.155, 0.0068], ["S", 0.521, 0.1558, 0.1315], ["W", 0.0183, 0.8205, 0.0696], ["S", 0.6862, 0.4883, 0.0069], ["S", 0.686, 0.4882, 0.1323], ["W", 0.0196, 0.3216, 0.0699], ["S", 0.6865, 0.988, 0.0069], ["S", 0.6864, 0.9884, 0.1323], ["Sc", 0.9472, 0.1974, 0.752], ["O", 0.9041, 0.8168, 0.7132], ["O", 0.2209, 0.6305, 0.873], ["Ti", 0.1719, 0.8598, 0.5809], ["Ti", 0.1, 0.99, 0.7153], ["O", 0.8212, 0.4682, 0.3355], ["O", 0.5504, 0.2575, 0.398], ["O", 0.9791, 0.2509, 0.3632], ["O", 0.6723, 0.8948, 0.5439], ["O", 0.7981, 0.0301, 0.642], ["O", 0.5183, 0.9831, 0.3605], ["Ti", 0.0837, 0.3937, 0.4079], ["O", 0.4143, 0.7009, 0.3625], ["O", 0.3216, 0.0659, 0.5966], ["O", 0.6033, 0.4581, 0.7269], ["Sc", 0.9388, 0.5691, 0.4077], ["O", 0.0059, 0.3482, 0.6909], ["O", 0.3871, 0.5368, 0.8276], ["O", 0.2999, 0.055, 0.707], ["O", 0.2494, 0.7603, 0.2782], ["Ti", 0.6247, 0.4, 0.3471], ["Ti", 0.3145, 0.2411, 0.5816], ["O", 0.7182, 0.524, 0.4159], ["O", 0.2098, 0.5444, 0.6414], ["Ti", 0.1253, 0.8755, 0.445], ["Ti", 0.6873, 0.0556, 0.5009], ["O", 0.8022, 0.7573, 0.4934], ["O", 0.3674, 0.2473, 0.7969], ["O", 0.3233, 0.0448, 0.4519], ["O", 0.2109, 0.6602, 0.7575], ["O", 0.3865, 0.6441, 0.5422], ["Sc", 0.478, 0.8261, 0.5873], ["O", 0.5103, 0.9412, 0.4718], ["Sc", 0.9374, 0.0615, 0.3977], ["O", 0.0935, 0.1543, 0.713], ["Sc", 0.7278, 0.1717, 0.6268], ["O", 0.3111, 0.8378, 0.5451], ["Ti", 0.2784, 0.07, 0.8208], ["Ti", 0.4103, 0.5363, 0.4938], ["O", 0.5432, 0.7774, 0.6561], ["Sc", 0.4431, 0.4396, 0.7725], ["Ti", 0.764, 0.7175, 0.4243], ["Sc", 0.349, 0.7812, 0.8112], ["O", 0.9733, 0.5882, 0.6845], ["Ti", 0.4149, 0.0523, 0.3851], ["O", 0.2397, 0.4078, 0.3557], ["O", 0.495, 0.8134, 0.756], ["O", 0.9844, 0.0568, 0.5367], ["O", 0.5641, 0.0418, 0.5798], ["O", 0.9491, 0.7614, 0.405], ["Sc", 0.4346, 0.0568, 0.5223], ["O", 0.839, 0.3139, 0.7738], ["O", 0.0891, 0.0257, 0.4273], ["Sc", 0.1965, 0.6291, 0.5133], ["O", 0.5534, 0.3059, 0.2856], ["O", 0.4096, 0.367, 0.6326], ["O", 0.3562, 0.9582, 0.8242], ["Ti", 0.4186, 0.0417, 0.6622], ["O", 0.5443, 0.6628, 0.4402], ["O", 0.3438, 0.4867, 0.7175], ["O", 0.6517, 0.2194, 0.4983], ["O", 0.5462, 0.5182, 0.3404], ["O", 0.0578, 0.6593, 0.5823], ["O", 0.7368, 0.5576, 0.6249], ["O", 0.1454, 0.2261, 0.6036], ["Ti", 0.1122, 0.2682, 0.2994], ["O", 0.3155, 0.1008, 0.3399], ["Ti", 0.911, 0.7222, 0.6594], ["O", 0.2575, 0.5306, 0.4537], ["O", 0.3392, 0.0184, 0.2359], ["O", 0.092, 0.6932, 0.4652], ["O", 0.4164, 0.2357, 0.5191], ["O", 0.8461, 0.7978, 0.5977], ["O", 0.7908, 0.0071, 0.7537], ["Ti", 0.4179, 0.5302, 0.3799], ["O", 0.7846, 0.5032, 0.5164], ["Ti", 0.0593, 0.248, 0.5341], ["O", 0.2541, 0.2447, 0.2626], ["O", 0.7696, 0.0521, 0.4413], ["O", 0.0682, 0.4313, 0.5483], ["Ti", 0.5893, 0.4108, 0.6597], ["O", 0.7605, 0.8575, 0.3857], ["Sc", 0.5809, 0.8709, 0.4063], ["O", 0.09, 0.3732, 0.7972], ["Ti", 0.644, 0.9245, 0.7093], ["O", 0.0495, 0.33, 0.2544], ["O", 0.2291, 0.0999, 0.8884], ["O", 0.0007, 0.0621, 0.3188], ["Sc", 0.859, 0.3691, 0.5237], ["O", 0.0756, 0.2464, 0.4576], ["O", 0.1098, 0.9663, 0.7851], ["Sc", 0.3537, 0.6753, 0.6978], ["O", 0.5957, 0.0573, 0.6929], ["O", 0.9445, 0.4088, 0.4474], ["Ti", 0.0275, 0.5096, 0.6268], ["O", 0.3458, 0.8547, 0.649], ["Ti", 0.2604, 0.7241, 0.3464], ["O", 0.1839, 0.3216, 0.8995], ["O", 0.5758, 0.2428, 0.6468], ["O", 0.5629, 0.5223, 0.5288], ["O", 0.4112, 0.3951, 0.4349], ["O", 0.1017, 0.5612, 0.3675], ["Sc", 0.5936, 0.372, 0.4731], ["O", 0.848, 0.1807, 0.5473], ["Sc", 0.1938, 0.3534, 0.6693], ["O", 0.0885, 0.8777, 0.6468], ["Ti", 0.8346, 0.9565, 0.5816], ["O", 0.8489, 0.3756, 0.6072], ["Sc", 0.2563, 0.2035, 0.4583], ["O", 0.2425, 0.8551, 0.3861], ["Ti", 0.7448, 0.6271, 0.5489], ["Sc", 0.0179, 0.4912, 0.7476], ["Ti", 0.3659, 0.1758, 0.2746], ["O", 0.1214, 0.9103, 0.5216], ["Ti", 0.2137, 0.4549, 0.8522], ["O", 0.2682, 0.3382, 0.5243], ["H", 0.8571, 0.4335, 0.3077], ["H", 0.0256, 0.995, 0.3059], ["H", 0.4064, 0.0302, 0.2086], ["H", 0.2797, 0.8524, 0.261], ["H", 0.7414, 0.2784, 0.7651], ["H", 0.1927, 0.6487, 0.9071], ["H", 0.2026, 0.2423, 0.8991], ["H", 0.199, 0.0324, 0.9172]]}, "definitions": "The barrier for holes is the channel's valence edge less the insulator's, and that for electrons is the insulator's conduction edge less the channel's. By our own rule, the glass's valence edge passes over one filled level for every 20 anions, which in oxides usually puts it 0.2 to 0.7 eV under the highest, and with nitrogen can put it further. Its conduction edge passes over up to as many empty levels that are spread over fewer than ten atoms.", "run_times": ["r²SCAN and HSE06 on the channel in our DFT code, 2 runs (3 to 12 atoms): 22 to 28 s each on 16 vCPUs (AMD EPYC, Intel Xeon).", "melt, quench and vibrations of the glass with PET-MAD, 6 runs (112 atoms): 1,436 to 2,249 s each on 4 vCPUs (AMD EPYC, Intel Xeon).", "r²SCAN relaxation of the glass in our DFT code, 6 runs (112 atoms): 162 to 376 s each on 16 vCPUs (AMD EPYC, Intel Xeon).", "levels of the glass in our DFT code, once with HSE06 and twice with dielectric-dependent PBE0, 6 runs (112 atoms): 349 to 673 s each on 16 vCPUs (AMD EPYC, Intel Xeon).", "melt and quench of the film with PET-MAD, 16 runs (124 atoms): 1,989 to 2,573 s each on 4 vCPUs (AMD EPYC).", "relaxation of the sheet on the film with PET-MAD and D3, 16 runs (160 atoms): 402 to 742 s each on 4 vCPUs (AMD EPYC).", "r²SCAN+rVV10 relaxation of the stack in our DFT code, 16 runs (160 atoms): 51 to 169 s each on 16 vCPUs (AMD EPYC, Intel Xeon)."]}